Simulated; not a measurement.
{"property": "capture of carriers at a defect's level", "host": "silicon", "formula": "Si", "space_group": "Fd-3m", "defect": "Mg on a site of Si", "symbol": "Mg_Si", "level": "(+1/0)", "series": ["Capture at the levels of Mg_Si in silicon", "Capture at the (+1/0) level of Mg_Si in silicon, alone and with a neighbouring defect", "Capture at the (+1/0) level of defects on a site of Si in silicon", "Capture at the (+1/0) level of Mg on a group-IV site, in several hosts"], "method": "Every value is calculated by DFT, and not measured, in our plane-wave PAW DFT code. Each is under its method's name: the screened hybrid HSE06; DD-r²SCAN, which is r²SCAN with a share of 1/ε∞ = 0.089 of unscreened exact exchange; the middle-range hybrid HISS; or plain r²SCAN, whose gap is too narrow. The cell has 216 sites, on r²SCAN's lattice, with a shifted 2×2×2 k-mesh and smooth cutoffs centred on 300 eV (HSE06, DD-r²SCAN, HISS and r²SCAN). Each charge's start came from a search of many sites, shapes and spins in r²SCAN and HSE06. HSE06 relaxed those starts. To find two states that a downhill path joins, one charge's structure is then given the other charge and relaxed. Each method relaxed both states at those spins, and followed each along the line through the minima, with closed shells kept unpolarised. Lower electronic states were searched for at both minima's structures, and not at the other points. The points take a looser SCF tolerance than the default, which moved a test's energy by under 0.2 meV. Where the carrier leaves its orbital on the defect, the difference of the two curves is extended as a straight line. Levels have Kumagai and Oba's correction (Phys. Rev. B 89, 195205), and count from that method's own band edges. Cross-sections follow Alkauskas, Yan and Van de Walle (Phys. Rev. B 90, 075202), on each method's anharmonic curves. All take HSE06's electron–phonon coupling with the bands within 26 meV of the edge, uncorrected for the cell's charge, and a point charge's Sommerfeld factor at HSE06's harmonic mean mass. That analysis is by our own code. There is no spin–orbit coupling, dispersion term, vibrational entropy or narrowing of the gap by vibrations.", "lab_check": {"result": "This kind missed most of the marks that were set before it was compared with measurements. Only its levels passed. The figures are HSE06's, mostly for Si, Ge and GaN, and no gate oxide or silicon nitride was checked.", "levels": "Passed in HSE06 and DD-r²SCAN, and missed in the other two. 55 of 57 were found, and missed by 0.13 eV on average (10% of the gap), and by up to 0.67. DD-r²SCAN's missed by 0.13, HISS's by 0.18 and r²SCAN's by 0.28. Differences within a host missed by 0.14 eV, which is 90% of their mean size, though those over 0.2 eV had the right sign in 93% of pairs. The only three in oxides (Ga₂O₃ and ZnO) were all about 0.4 eV too shallow (34 to 71% of their depth). HSE06's gaps of GaN and AlN are 8% too narrow, and the other hybrids' 5 to 16% too wide. Oxides' gaps may be further off.", "relaxation_energies": "Missed. 20 were too large by 0.17 eV on average (53% of the measured mean), as an offset and not a factor, and the other hybrids' were larger still. In GaN about 0.07 eV of that comes from how the measured ones are defined. Changes within a host were good to 28%, and those over 0.1 eV had the right sign in 96% of pairs. Ten phonon energies were 37% too low, largely as they leave out the ions beyond the cell.", "light": "Missed. All 16 energies were too low, by 0.45 eV on average (17%; DD-r²SCAN's missed by 12% and HISS's by 11%) and by up to 1.3 in ZnO, though changes over 0.2 eV within a host all had the right sign. Ten widths in GaN were within 11% on average, but their order was unreliable.", "cross_sections": "Missed badly. 30 of 44 got a value. The 16 that release under three times their relaxation energy were off by a median factor of 10, and by up to 10⁵. The other 14 were off by a median factor of about 6,000, and by up to 10¹⁰ or more, nearly all too low, as were all 7 at attractive centres.", "barriers": "Missed. The cross-sections' own had a value for only 11, which missed by 0.02 eV on average, or as much as their size. Of the 16 classical barriers on the curves, 8 were under 0.1 eV, and the rest were 0.12 to 2.3 eV. So a high barrier or a small cross-section here doesn't show that the real capture is slow."}, "known_error": "A random sample, of 69 levels of 25 defects, was repeated in HSE06 in a cell about twice as large, at one k-point. In gaps over 2 eV the levels moved by 0.3% of the gap on average, the relaxation energies by 1.5% of their mean and the barriers by 5% of theirs. In narrower gaps those were 1.3%, 7% and 27%, the last mostly in a few cases. Cross-sections typically moved under twofold, but at worst by over 10⁵ (in Ge). By the later, fuller set of those repeats, about one in nine distances between the minima, and one in seven Huang–Rhys factors, moved by 10% or more. Searching 26 crossings in all coordinates changed their barriers by about 20% of their mean, and lowered 5 by over 0.1 eV. In a small cell, VASP's HSE06 repeated 172 sums of the two relaxation energies to 0.3% of their mean in the wider gaps, and to 0.5% in the narrower. In one more it ended in another electronic state, and was 55% higher. A barrier that rests on an extended curve is rough. Searching 47 defects again, with three times the random moves, found a state that was over 0.1 eV lower at 5 of their 154 stable charges (3%), all in oxides.", "definitions": "Q is the mass-weighted distance along the straight line from the higher charge's minimum (x = 0) to the lower's (x = 1). A charge's relaxation energy is its energy at the other's structure above its own minimum. Its phonon energy is from the cell's curvature along Q about that minimum, and its Huang–Rhys factor counts the phonons in its relaxation. A barrier on the curves is the least classical energy at which the two states meet, with the carrier at its band's edge. Tunnelling or a crossing off the line can make a real activation energy far lower, and a repulsive centre's field adds to it. Marcus's is (released − λ)²/4λ, for the mean relaxation energy λ, where the two are within twofold. A capture is inverted if it releases more than the final charge's relaxation energy. Light's energies are vertical ones, between the level and that band's edge. They're given where they lie in the gap and both charges keep the carrier on the defect, and don't show that it glows. A width is at half height, for a Gaussian. It takes one vibration along the line for all those in the cell, and so is narrower than they would give wherever soft and stiff ones both take part. A cross-section is for direct capture by many phonons alone, into one final structure, and is the coefficient over √(3kT/m), with the density-of-states mass. It leaves out capture through excited or hydrogen-like states, other vibrations, Auger capture and light, so a real one can be far larger. The carrier is taken to be in its band, though many oxides trap holes by themselves. A host's atom between the sites, with an empty site beside it, has sometimes just swung aside by about 1 Å, with its bonds whole. A small v is a vacancy.", "notes_with_values_in_HSE06_unless_they_name_another_method": ["Some of these results are doubtful; see the notes after them."], "band_gap_eV": {"HSE06": 1.14, "DD-r²SCAN": 1.15, "HISS": 1.42, "r²SCAN": 0.77}, "level_above_valence_band_eV": {"HSE06": 0.2, "DD-r²SCAN": 0.19, "HISS": 0.35, "r²SCAN": 0.0}, "distance_between_the_minima_u½Å": {"HSE06": 1.31, "DD-r²SCAN": 1.25, "HISS": 1.35, "r²SCAN": 0.59}, "longest_move_of_an_atom_Å": {"HSE06": 0.12, "DD-r²SCAN": 0.11, "HISS": 0.13, "r²SCAN": 0.04}, "states": [{"charge": 1, "net_spin_μB": 3, "structure_in_HSE06": "One Mg lies on a 4-fold site of Si, with 4 Si at 2.62 Å.", "relaxation_energy_eV": {"HSE06": 0.13, "DD-r²SCAN": 0.12, "HISS": 0.17, "r²SCAN": 0.04}, "phonon_energy_meV": {"HSE06": 25, "DD-r²SCAN": 25, "HISS": 28, "r²SCAN": 32}, "Huang_Rhys_factor": {"HSE06": 5.3, "DD-r²SCAN": 4.8, "HISS": 6.3, "r²SCAN": 1.3}}, {"charge": 0, "net_spin_μB": 2, "structure_in_HSE06": "One Mg lies on a 4-fold site of Si, with 4 Si at 2.52 to 2.64 Å.", "relaxation_energy_eV": {"HSE06": 0.14, "DD-r²SCAN": 0.13, "HISS": 0.18, "r²SCAN": 0.04}, "phonon_energy_meV": {"HSE06": 27, "DD-r²SCAN": 27, "HISS": 30, "r²SCAN": 32}, "Huang_Rhys_factor": {"HSE06": 5.2, "DD-r²SCAN": 4.8, "HISS": 6.0, "r²SCAN": 1.4}}], "electron_capture": {"reaction": "Mg_Si(+1) + e⁻ → Mg_Si(0)", "centre": "attractive", "energy_released_eV": {"HSE06": 0.94, "DD-r²SCAN": 0.96, "HISS": 1.07, "r²SCAN": 0.77}, "barrier_rests_on_an_extended_curve_in": "HSE06, DD-r²SCAN and HISS", "barrier_on_the_curves_eV": {"HSE06": 1.04, "DD-r²SCAN": 1.18, "HISS": 1.02, "r²SCAN": "over 2.5"}, "Marcus's_barrier_eV": {"HSE06": 1.15, "DD-r²SCAN": 1.36, "HISS": 1.13, "r²SCAN": "over 2.5"}, "emitted_light_eV": {"HSE06": 0.79, "DD-r²SCAN": 0.83, "HISS": 0.89, "r²SCAN": 0.73}, "its_width_at_0_K_eV": {"HSE06": 0.14, "DD-r²SCAN": 0.14, "HISS": 0.17, "r²SCAN": 0.09}, "absorbed_light_that_frees_the_carrier_eV": {"HSE06": 1.07, "DD-r²SCAN": 1.08, "HISS": 1.24}, "doubts_on_the_cross_section": "In HSE06 the capture releases over three times its relaxation energy, where one vibration gives far too little, and other routes usually take over. An attractive centre often captures much faster through its hydrogen-like states.", "direct_multiphonon_cross_section_at_300_K_cm²": {"HSE06": "under 1e-24", "DD-r²SCAN": "under 1e-24", "HISS": "under 1e-24", "r²SCAN": "under 1e-24"}, "in_HSE06": {"coupling_eV_per_u½Å": 0.0091, "coupling_taken_at": "Mg_Si(0)", "Sommerfeld_factor_at_300_K": 7.4}}, "hole_capture": {"reaction": "Mg_Si(0) + h⁺ → Mg_Si(+1)", "centre": "neutral", "energy_released_eV": {"HSE06": 0.2, "DD-r²SCAN": 0.19, "HISS": 0.35, "r²SCAN": 0.0}, "barrier_rests_on_an_extended_curve_in": "HSE06 and DD-r²SCAN", "barrier_on_the_curves_eV": {"HSE06": 0.01, "DD-r²SCAN": 0.01, "HISS": 0.05, "r²SCAN": 0.01}, "Marcus's_barrier_eV": {"HSE06": 0.01, "DD-r²SCAN": 0.01, "HISS": 0.04, "r²SCAN": 0.01}, "emitted_light_eV": {"HSE06": 0.07, "DD-r²SCAN": 0.07, "HISS": 0.18}, "absorbed_light_that_frees_the_carrier_eV": {"HSE06": 0.34, "DD-r²SCAN": 0.32, "HISS": 0.53}, "direct_multiphonon_cross_section_at_300_K_cm²": {"HSE06": 2.6e-14, "DD-r²SCAN": 2.5e-14, "HISS": 8.7e-15, "r²SCAN": 2e-15}, "its_range_among_the_hybrids_in_decades": 0.5, "in_HSE06": {"coupling_eV_per_u½Å": 0.033, "coupling_taken_at": "Mg_Si(+1)", "Sommerfeld_factor_at_300_K": 1.0, "coefficient_at_300_K_cm³_per_s": 4e-07, "cross_section_cm²": {"150 K": 3.6e-14, "450 K": 2e-14}, "its_activation_energy_near_300_K_eV": -0.01}}, "agreement_between_methods": {"the_level_lies": {"in the gap's lower half": "HSE06, DD-r²SCAN and HISS", "outside the gap": "r²SCAN"}, "the_lower_barrier_on_the_curves_is": {"the hole's": "HSE06, DD-r²SCAN, HISS and r²SCAN"}, "the_electron's_capture_is": {"inverted": "HSE06, DD-r²SCAN, HISS and r²SCAN"}, "the_hole's_capture_is": {"inverted": "HSE06, DD-r²SCAN and HISS", "not inverted": "r²SCAN"}, "range_of_λ_among_the_hybrids_as_percent_of_its_mean": 33}, "atoms_in_HSE06": {"orbital_that_takes_the_carrier": "By Löwdin's projections at x = 0.5 and one k-point, which can make like atoms differ, it has 34% on Si4 (mostly p) and 19% on Si1 (mostly p), and 9% on the half of the atoms that is furthest from the defect.", "bonds_and_near_distances_that_change_most_Å_from_+1_to_0": ["Si4–Mg1 2.618 → 2.519", "Si1–Mg1 2.618 → 2.519", "Si5–Si8 2.359 → 2.333", "Si7–Si6 2.360 → 2.333", "Si5–Si4 2.330 → 2.311", "Si2–Mg1 2.618 → 2.637"], "columns": "atom | place at x = 0, in Å from the defect's middle | move to x = 1, in Å | moments at x = 0 and 1, in μB", "nearest_atoms": ["Mg1 | 0.00 0.00 0.00 | -0.01 0.00 0.00 | 0.31 0.21", "Si1 | 1.51 1.51 -1.51 | -0.10 -0.04 0.04 | 0.31 0.09", "Si2 | -1.51 -1.51 -1.51 | -0.02 -0.01 -0.01 | 0.31 0.34", "Si3 | -1.51 1.51 1.51 | -0.02 0.01 0.01 | 0.31 0.34", "Si4 | 1.51 -1.51 1.51 | -0.11 0.04 -0.04 | 0.31 0.09", "Si5 | -0.02 -2.76 2.75 | 0.04 -0.03 0.03 | 0.04 0.00", "Si6 | -0.02 2.75 -2.76 | 0.04 0.03 -0.03 | 0.04 0.00", "Si7 | 1.36 4.11 -4.11 | 0.00 0.02 -0.02 | 0.03 0.00", "Si8 | 1.36 -4.11 4.11 | 0.00 -0.02 0.02 | 0.03 0.00"]}, "curves_in_HSE06": {"columns": "x | Q in u½Å | the cell's energy in eV above its own minimum, of Mg_Si(+1) | of Mg_Si(0). Brackets mark a point that the curve leaves out, as one charge's electrons are changing their state there or before it, and a dash one that wasn't obtained.", "points": ["-4.75 | -6.22 | 2.561 | –", "-3.38 | -4.42 | 1.377 | –", "-2.16 | -2.83 | 0.587 | –", "-1.02 | -1.33 | 0.135 | (0.229)", "0.00 | 0.00 | 0.000 | 0.142", "0.25 | 0.33 | 0.008 | 0.081", "0.50 | 0.65 | 0.033 | 0.037", "0.75 | 0.98 | 0.075 | 0.009", "1.00 | 1.31 | 0.135 | 0.000", "1.98 | 2.58 | (0.518) | 0.153", "2.91 | 3.81 | (1.054) | 0.623", "3.80 | 4.98 | – | 1.422", "4.70 | 6.15 | – | 2.622"]}, "host_crystal": {"primitive_cell_Å": ["0.0000 2.7221 -2.7221", "-2.7221 -2.7221 0.0000", "0.0000 2.7221 2.7221"], "supercell_matrix": [[-3, -6, -3], [-3, 0, 3], [-3, 0, -3]], "nearest_image_Å": 16.3, "means_over_directions_in_HSE06": {"optical_permittivity": 11.22, "static_permittivity": 11.2}, "masses_of_one_band_and_valley_in_HSE06": {"electron": {"density_of_states": 0.32, "harmonic_mean": 0.26}, "hole": {"density_of_states": 0.57, "harmonic_mean": 0.22}}}, "notes_on_the_results": {"notes_with_values_in_HSE06_unless_they_name_another_method": ["Mg_Si(+1) has parallel spins that are shared among several atoms, which a hybrid's single determinant may favour too much.", "Mg_Si(0) has parallel spins that are shared among several atoms, which a hybrid's single determinant may favour too much.", "In r²SCAN the level lies outside the gap, so one of the two charges would give up its carrier to a band."]}, "run_times": ["HSE06 relaxation and search for lower electronic states in our DFT code, 3 runs (216 atoms): 35 to 99 s each on one H200.", "HSE06 in our DFT code: both charges' relaxations, the points of both curves, and the searches for lower electronic states (216 atoms): 322 s on one H200.", "HSE06 relaxation of the perfect supercell, and band edges in the primitive cell, in our DFT code (216 atoms): 23 s on one H200.", "HSE06 electron–phonon couplings with the band edges in our DFT code (216 atoms): 260 s on one H200.", "DD-r²SCAN in our DFT code: both charges' relaxations, the points of both curves, and the searches for lower electronic states (216 atoms): 359 s on one H200.", "DD-r²SCAN relaxation of the perfect supercell, and band edges in the primitive cell, in our DFT code (216 atoms): 19 s on one H200.", "HISS in our DFT code: both charges' relaxations, the points of both curves, and the searches for lower electronic states (216 atoms): 330 s on one H200.", "HISS relaxation of the perfect supercell, and band edges in the primitive cell, in our DFT code (216 atoms): 29 s on one H100.", "r²SCAN in our DFT code: both charges' relaxations, the points of both curves, and the searches for lower electronic states (216 atoms): 2,200 s on 32 vCPUs (AMD EPYC).", "r²SCAN relaxation of the perfect supercell, and band edges in the primitive cell, in our DFT code (216 atoms): 36 s on 32 vCPUs (AMD EPYC)."]}